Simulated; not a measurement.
{"material": "Al(001) on BaF₂(111) (fluorite structure)", "family": "metal films on oxides and halides", "design": {"metal": "Al(001)", "substrate": "BaF2(111)"}, "interface": "Al(001) on BaF₂(111) (fluorite structure)", "metal_structure": "fcc", "model": "A clean film on a clean face, at 0 K. It is strained to a common cell with at least six of its atoms to a layer, and never to a smaller one or a multiple of that, even where the two lattices match, so it usually meets the face at many different sites. The work of adhesion is the work to part them, or twice the metal's surface energy if that is less. The contact angle follows from it by the Young–Dupré equation.", "method": "r²SCAN+rVV10 with PAW at 450 eV, in the DFT code. The learned potential PET-MAD searched for the face's reconstruction and the film's placing, and DFT relaxed the lowest that it found, with the ceramic's lower half held and the film's outer layers rigid. There is no dipole correction. Each material's crystal and surface energy, and an insulator's band edges, were calculated once beforehand, and aren't among this design's timed runs.", "check_against_measurements": {"summary": "The work of adhesion was compared with published wetting, mostly read at second hand (Harding 1970, Ogino 1973, Li 1992, Gladkikh 2015, and others). Nearly all is of liquid drops, whose works were divided by 0.78, the median ratio of the liquids' measured tensions to the calculated surface energies. On 46 pairs, changes were 0.73 J/m² off, against 0.84 for predicting none, but changes of substrate alone were no better than predicting none, and Fe, Co and Ni on silica came out about 1 J/m² too low. So the least change is supported only for a change of metal. A single contact angle, fitted to all pairs, does better, at 0.60. Pairs that reacted in the laboratory were left out, though some are allowed here, such as Ti on MgO. The angle was not scored, and the height and the barrier are unchecked. Three pairs that were found later, on Y₂O₃ and BaTiO₃, were missed by 0.4 to 0.6 J/m², and leave those figures nearly as they are. Only 16 of the listed crystals were compared, so the rest are unchecked, as are films of Sb, Bi and compounds.", "properties": {"work of adhesion": {"bar": "missed, with an error in a change of 0.73 J/m² where at most 0.45 was allowed, and 73% of signs right where 80% were needed", "least_change_taken_as_resolved": "0.8 J/m²"}}, "failed": {"a work of adhesion's change between two substrates": "an error in a change of 0.68 J/m², against a bar of 0.45 and 0.60 for predicting no change"}}, "work_of_adhesion_J_per_m2": 0.47, "work_to_part_J_per_m2": 0.47, "work_to_part_before_sides_relax_J_per_m2": 0.99, "work_to_part_by_PET_MAD_J_per_m2": 0.39, "given_back_as_sides_relax_J_per_m2": {"film": 0.14, "ceramic": 0.37}, "contact_angle_degrees": 127, "metal_surface_energy_J_per_m2": 1.2, "ceramic_surface_energy_mean_of_both_faces_J_per_m2": 0.43, "first_layer_above_highest_ceramic_atom_angstrom": 1.78, "first_layer_to_nearest_ceramic_atom": {"Al–F": {"least_angstrom": 1.79, "mean_angstrom": 3.0, "film_atoms": 15, "film_atoms_near_the_least": 5, "near_means_within_angstrom": 0.35}, "Al–Ba": {"least_angstrom": 3.57, "mean_angstrom": 3.75, "film_atoms": 15, "film_atoms_near_the_least": 11, "near_means_within_angstrom": 0.35}}, "in_the_top_angstrom_of_a_cell_of_the_bare_face": "1 F and 1 Ba", "area_angstrom2": 115.1, "film_principal_strains": [0.0009, -0.0369], "angle_as_laid_between_film_shortest_in_plane_bond_and_face_shortest_repeat_degrees": 5.2, "k_mesh": [3, 3, 1], "electron_barrier_with_HSE06_edges_eV": 2.52, "ceramic_HSE06_gap_on_its_mesh_eV": 8.87, "barrier_range_over_the_middle_atoms_eV": 0.24, "barrier_definition": "The bulk's HSE06 conduction edge, lined up on the electrostatic potential at the slab's middle atoms, less the slab's r²SCAN+rVV10 Fermi level. The range is the span of those atoms' line-ups. That span is between single sites of a thin, relaxed slab, and isn't the mean's error. In 173 test designs the innermost atoms alone moved the mean by at most about 0.25 eV.", "bulk_HSE06_and_r2SCAN_edges_seconds_on_16_CPUs": 5, "structure_relaxed_by_PET_MAD": {"cell_angstrom": [[-2.178, 11.319, 0.0], [-8.714, -7.546, 0.0], [0.0, 0.0, 28.673]], "elements": ["F", "F", "F", "F", "F", "F", "F", "Ba", "Ba", "Ba", "Ba", "Ba", "Ba", "Ba", "F", "F", "F", "F", "F", "F", "F", "F", "F", "F", "F", "F", "F", "F", "Ba", "Ba", "Ba", "Ba", "Ba", "Ba", "Ba", "F", "F", "F", "F", "F", "F", "F", "F", "F", "F", "F", "F", "F", "F", "Ba", "Ba", "Ba", "Ba", "Ba", "Ba", "Ba", "F", "F", "F", "F", "F", "F", "F", "Al", "Al", "Al", "Al", "Al", "Al", "Al", "Al", "Al", "Al", "Al", "Al", "Al", "Al", "Al", "Al", "Al", "Al", "Al", "Al", "Al", "Al", "Al", "Al", "Al", "Al", "Al", "Al", "Al", "Al", "Al", "Al", "Al", "Al", "Al", "Al", "Al", "Al", "Al", "Al", "Al", "Al", "Al", "Al", "Al", "Al", "Al", "Al", "Al", "Al", "Al", "Al", "Al", "Al", "Al", "Al", "Al", "Al", "Al", "Al"], "positions_angstrom": [[-4.351, 2.515, 5.5], [-2.173, 6.288, 5.5], [-8.708, 2.515, 5.5], [-2.173, -1.258, 5.5], [-8.708, -5.031, 5.5], [-6.53, -1.258, 5.5], [-6.53, 6.288, 5.5], [-6.533, 1.257, 6.322], [-4.355, 5.03, 6.322], [-2.176, 8.804, 6.322], [-4.355, -2.516, 6.322], [-2.176, 1.257, 6.322], [-8.712, -2.516, 6.322], [-8.712, 5.03, 6.322], [-8.708, 0.0, 7.232], [-6.529, 3.774, 7.232], [-4.351, 7.547, 7.232], [-6.529, -3.773, 7.232], [-4.351, 0.0, 7.232], [-2.172, 3.774, 7.232], [-10.886, 3.774, 7.232], [-6.534, 1.259, 8.972], [-4.355, 5.032, 8.972], [-2.177, 8.805, 8.972], [-4.355, -2.514, 8.972], [-2.177, 1.259, 8.972], [-8.712, -2.514, 8.972], [-8.712, 5.032, 8.972], [-8.714, 0.0, 9.886], [-6.535, 3.773, 9.886], [-4.357, 7.546, 9.886], [-6.535, -3.773, 9.886], [-4.357, 0.0, 9.886], [-2.178, 3.773, 9.886], [0.0, 0.0, 9.886], [-4.333, 2.533, 10.88], [-2.22, 6.324, 10.936], [-8.681, 2.473, 10.848], [-2.144, -1.278, 10.834], [-8.733, -5.024, 10.859], [-6.566, -1.257, 10.868], [-6.536, 6.317, 10.878], [-8.828, -0.17, 12.77], [-6.56, 3.905, 12.628], [-4.427, 7.528, 12.731], [-6.549, -3.783, 12.604], [-4.34, -0.167, 12.574], [-2.115, 3.975, 12.754], [-10.775, 3.743, 12.598], [-4.348, 2.511, 13.496], [-2.313, 6.367, 13.586], [-8.617, 2.443, 13.449], [-2.137, -1.185, 13.435], [-8.745, -5.078, 13.466], [-6.498, -1.252, 13.5], [-6.649, 6.311, 13.485], [-6.473, 1.225, 13.787], [-4.634, 5.039, 14.688], [-2.128, 9.061, 14.653], [-4.221, -2.51, 14.668], [-2.185, 1.276, 13.827], [-7.702, -3.168, 15.113], [-8.857, 4.86, 14.667], [-2.147, -0.429, 17.097], [-2.729, 3.501, 17.058], [-4.416, 1.3, 17.077], [-6.065, -0.904, 17.176], [-7.641, -3.245, 16.92], [-0.532, 1.922, 17.127], [-3.719, 7.444, 17.129], [-4.94, 5.018, 16.566], [-6.757, 2.922, 17.038], [-8.364, 0.558, 17.032], [-1.328, 5.879, 17.126], [-3.936, -2.492, 16.532], [-7.329, 6.448, 17.164], [-9.098, 4.385, 16.517], [-1.94, 9.54, 16.515], [-0.158, 0.103, 19.085], [-0.859, 3.916, 19.099], [-2.492, 1.639, 19.118], [-4.101, -0.622, 19.109], [-5.69, -2.882, 19.068], [-7.264, -5.166, 19.023], [-1.622, 7.758, 19.076], [-3.208, 5.437, 19.089], [-4.784, 3.205, 19.067], [-6.416, 0.965, 19.12], [-8.022, -1.343, 19.099], [-3.965, 9.2, 19.179], [-5.532, 6.932, 19.126], [-7.117, 4.658, 19.154], [-8.749, 2.455, 19.022], [-2.125, -0.221, 21.178], [-2.851, 3.552, 21.178], [-4.449, 1.288, 21.178], [-6.046, -0.976, 21.178], [-7.644, -3.24, 21.178], [-0.528, 2.043, 21.178], [-3.577, 7.325, 21.178], [-5.175, 5.061, 21.178], [-6.772, 2.797, 21.178], [-8.37, 0.534, 21.178], [-1.254, 5.816, 21.178], [-3.722, -2.485, 21.178], [-7.498, 6.57, 21.178], [-9.096, 4.307, 21.178], [-1.98, 9.589, 21.178], [-0.164, 0.156, 23.173], [-0.89, 3.929, 23.173], [-2.488, 1.666, 23.173], [-4.086, -0.598, 23.173], [-5.683, -2.862, 23.173], [-7.281, -5.126, 23.173], [-1.617, 7.702, 23.173], [-3.214, 5.439, 23.173], [-4.812, 3.175, 23.173], [-6.409, 0.911, 23.173], [-8.007, -1.353, 23.173], [-3.94, 9.212, 23.173], [-5.538, 6.948, 23.173], [-7.135, 4.684, 23.173], [-8.733, 2.42, 23.173]]}, "structure_relaxed_by_DFT": {"cell_angstrom": [[-2.178, 11.319, 0.0], [-8.714, -7.546, 0.0], [0.0, 0.0, 28.673]], "elements": ["F", "F", "F", "F", "F", "F", "F", "Ba", "Ba", "Ba", "Ba", "Ba", "Ba", "Ba", "F", "F", "F", "F", "F", "F", "F", "F", "F", "F", "F", "F", "F", "F", "Ba", "Ba", "Ba", "Ba", "Ba", "Ba", "Ba", "F", "F", "F", "F", "F", "F", "F", "F", "F", "F", "F", "F", "F", "F", "Ba", "Ba", "Ba", "Ba", "Ba", "Ba", "Ba", "F", "F", "F", "F", "F", "F", "F", "Al", "Al", "Al", "Al", "Al", "Al", "Al", "Al", "Al", "Al", "Al", "Al", "Al", "Al", "Al", "Al", "Al", "Al", "Al", "Al", "Al", "Al", "Al", "Al", "Al", "Al", "Al", "Al", "Al", "Al", "Al", "Al", "Al", "Al", "Al", "Al", "Al", "Al", "Al", "Al", "Al", "Al", "Al", "Al", "Al", "Al", "Al", "Al", "Al", "Al", "Al", "Al", "Al", "Al", "Al", "Al", "Al", "Al", "Al", "Al"], "positions_angstrom": [[-4.351, 2.515, 5.5], [-2.173, 6.288, 5.5], [-8.708, 2.515, 5.5], [-2.173, -1.258, 5.5], [-8.708, -5.031, 5.5], [-6.53, -1.258, 5.5], [-6.53, 6.288, 5.5], [-6.533, 1.257, 6.322], [-4.355, 5.03, 6.322], [-2.176, 8.804, 6.322], [-4.355, -2.516, 6.322], [-2.176, 1.257, 6.322], [-8.712, -2.516, 6.322], [-8.712, 5.03, 6.322], [-8.708, 0.0, 7.232], [-6.529, 3.774, 7.232], [-4.351, 7.547, 7.232], [-6.529, -3.773, 7.232], [-4.351, 0.0, 7.232], [-2.172, 3.774, 7.232], [-10.886, 3.774, 7.232], [-6.534, 1.259, 8.972], [-4.355, 5.032, 8.972], [-2.177, 8.805, 8.972], [-4.355, -2.514, 8.972], [-2.177, 1.259, 8.972], [-8.712, -2.514, 8.972], [-8.712, 5.032, 8.972], [-8.714, 0.0, 9.886], [-6.535, 3.773, 9.886], [-4.357, 7.546, 9.886], [-6.535, -3.773, 9.886], [-4.357, 0.0, 9.886], [-2.178, 3.773, 9.886], [0.0, 0.0, 9.886], [-4.34, 2.543, 10.795], [-2.224, 6.325, 10.838], [-8.695, 2.49, 10.749], [-2.123, -1.289, 10.742], [-8.722, -5.021, 10.782], [-6.58, -1.282, 10.774], [-6.543, 6.32, 10.808], [-8.873, -0.183, 12.656], [-6.549, 3.968, 12.546], [-4.42, 7.531, 12.618], [-6.58, -3.784, 12.517], [-4.329, -0.389, 12.482], [-2.118, 4.031, 12.654], [-10.71, 3.717, 12.52], [-4.359, 2.543, 13.421], [-2.328, 6.387, 13.556], [-8.582, 2.433, 13.359], [-2.095, -1.202, 13.358], [-8.766, -5.085, 13.397], [-6.517, -1.258, 13.429], [-6.667, 6.341, 13.44], [-6.444, 1.215, 13.046], [-4.634, 5.054, 14.572], [-2.079, 9.087, 14.58], [-4.183, -2.506, 14.535], [-2.222, 1.283, 13.159], [-7.677, -3.2, 14.986], [-8.841, 4.862, 14.505], [-2.13, -0.395, 16.92], [-2.675, 3.491, 16.854], [-4.392, 1.29, 16.882], [-6.034, -0.907, 16.996], [-7.561, -3.298, 16.765], [-0.516, 1.883, 16.936], [-3.683, 7.446, 16.946], [-4.906, 5.027, 16.44], [-6.722, 2.897, 16.826], [-8.309, 0.537, 16.824], [-1.289, 5.879, 16.936], [-3.935, -2.494, 16.376], [-7.309, 6.467, 16.999], [-9.046, 4.443, 16.347], [-1.904, 9.576, 16.42], [-0.12, 0.08, 18.882], [-0.826, 3.901, 18.872], [-2.465, 1.632, 18.916], [-4.065, -0.646, 18.89], [-5.658, -2.896, 18.88], [-7.234, -5.2, 18.831], [-1.579, 7.763, 18.866], [-3.17, 5.436, 18.881], [-4.754, 3.205, 18.841], [-6.378, 0.953, 18.92], [-7.984, -1.354, 18.878], [-3.925, 9.193, 18.964], [-5.493, 6.937, 18.916], [-7.076, 4.652, 18.937], [-8.698, 2.463, 18.804], [-2.092, -0.233, 20.96], [-2.818, 3.54, 20.96], [-4.416, 1.276, 20.96], [-6.013, -0.988, 20.96], [-7.611, -3.251, 20.96], [-0.494, 2.031, 20.96], [-3.544, 7.313, 20.96], [-5.142, 5.05, 20.96], [-6.739, 2.786, 20.96], [-8.337, 0.522, 20.96], [-1.221, 5.804, 20.96], [-3.69, -2.497, 20.96], [-7.466, 6.559, 20.96], [-9.063, 4.295, 20.96], [-1.947, 9.577, 20.96], [-0.131, 0.144, 22.955], [-0.858, 3.918, 22.955], [-2.455, 1.654, 22.955], [-4.053, -0.61, 22.955], [-5.65, -2.874, 22.955], [-7.248, -5.138, 22.955], [-1.584, 7.691, 22.955], [-3.181, 5.427, 22.955], [-4.779, 3.163, 22.955], [-6.376, 0.899, 22.955], [-7.974, -1.365, 22.955], [-3.907, 9.2, 22.955], [-5.505, 6.936, 22.955], [-7.102, 4.672, 22.955], [-8.7, 2.408, 22.955]]}, "notes_on_the_results": {"warnings": ["The ceramic's top, from which the height is taken, is at its highest F, and 0.72 Å above the bare face's. Of the atoms in its outer 1 Å, 5 of 7 F have risen by 0.27 to 0.74 Å, 1 of 7 Ba has risen by 0.12 Å and 2 of 7 F have sunk by 1.10 to 1.22 Å. The rest have kept their heights within 0.1 Å."]}, "run_times": ["search of a film's placings with PET-MAD (123 atoms): 119 s on 16 vCPUs (AMD EPYC).", "r²SCAN+rVV10 relaxation of a slab, 5 runs (60 to 123 atoms): 32 to 985 s each on 16 vCPUs (AMD EPYC, Intel Xeon).", "r²SCAN+rVV10 levels of a slab (123 atoms): 93 s on 16 vCPUs (Intel Xeon)."]}